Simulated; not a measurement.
{"formula": "BiSn3Se6", "space_group": "P2_1/m", "property": "Mössbauer parameters", "of": {"nucleus": "119Sn"}, "method": {"name": "r²SCAN+rVV10", "program": "dft", "known_error": "In our tests its isomer shifts missed 27 measured ones by 0.12 mm/s on average, and its splittings were typically a quarter off, and too large for tin(II)."}, "notes": ["The parameters are for atoms at rest. Velocities are for the γ ray of 23.87 keV. The splitting has the sign of eQVzz, for the excited level's tabulated quadrupole moment Q of −132 mb (Stone, IAEA, INDC(NDS)-0833, 2021). A site's number counts its element's sites in the structure's order.", "The isomer shift is against CaSnO₃ or SnO₂, from the density at the nucleus by a straight line that is fitted to the measured shifts of 27 sites. How well it ranks similar crystals hasn't been tested.", "Spin–orbit coupling is left out, which can move the gradients at and beside Bi and Sn. In our tests it moved some heavy elements' by next to nothing, and Bi's in Bi₂Se₃ by over half."], "values": {"sites": {"Sn1": {"isomer_shift_mm_per_s": 1.6, "quadrupole_splitting_mm_per_s": 0.3, "Vzz_1e21_V_per_m2": -3.55, "asymmetry": 0.37, "Vzz_axis": "along a (towards a neighbouring Se)"}, "Sn2": {"isomer_shift_mm_per_s": 3.41, "quadrupole_splitting_mm_per_s": 0.64, "Vzz_1e21_V_per_m2": -7.1, "asymmetry": 0.75, "Vzz_axis": "at 55° to its shortest bond (to Se)"}, "Sn3": {"isomer_shift_mm_per_s": 2.6, "quadrupole_splitting_mm_per_s": -0.16, "Vzz_1e21_V_per_m2": 1.98, "asymmetry": 0.04, "Vzz_axis": "at 34° to its shortest bond (to Se)"}}, "mean_isomer_shift_mm_per_s": 2.54}, "structure": {"cell": {"a": 10.384, "b": 3.969, "c": 13.64, "beta": 100.86}, "sites": [["Bi", "2e", 0.1706, 0.25, 0.4569], ["Sn", "2e", 0.3543, 0.25, 0.9277], ["Sn", "2e", 0.5832, 0.25, 0.6834], ["Sn", "2e", 0.9368, 0.25, 0.2083], ["Se", "2e", 0.0423, 0.25, 0.6337], ["Se", "2e", 0.0961, 0.25, 0.9338], ["Se", "2e", 0.2319, 0.25, 0.2569], ["Se", "2e", 0.6145, 0.25, 0.9292], ["Se", "2e", 0.6379, 0.25, 0.4868], ["Se", "2e", 0.6747, 0.25, 0.2128]], "relaxed_in": "r²SCAN+rVV10", "starting_structure": "a calculated one from the Alexandria database"}, "ground_state": {"method": "r²SCAN+rVV10", "program": "dft", "energy_above_hull_meV_per_atom": 42, "magnetic_order": "none"}, "notes_on_the_results": {"notes": ["By Löwdin's projections, Sn1's valence shell holds 1.32 s and 2.05 p electrons, of which the p orbital along the axis of Vzz holds 0.69 electrons, and the two across it 0.68 each on average; Sn2's valence shell holds 1.84 s and 1.79 p electrons, of which the p orbital along the axis of Vzz holds 0.67 electrons, and the two across it 0.56 each on average; Sn3's valence shell holds 1.58 s and 1.93 p electrons, of which the p orbital along the axis of Vzz holds 0.63 electrons, and the two across it 0.65 each on average. These counts move charge from anions to cations, so they compare only between sites with like neighbours, and to about 0.03 electron. In our tests an imbalance of under 0.2 electron followed the gradient poorly. In a few test crystals an s electron was worth about +3.6 mm/s of shift, and a p electron −0.4."]}, "run_times": {"this_property": ["r²SCAN+rVV10 single point with electric field gradients, 2 runs (20 atoms): 33 s (160 k-points) and 69 s (360 k-points) on 16 vCPUs (AMD EPYC).", "r²SCAN+rVV10 single point (20 atoms, 160 k-points): 53 s on 16 vCPUs (AMD EPYC).", "Together these used 41 vCPU-minutes."]}}